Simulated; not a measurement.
{"film": "amorphous InGaZnO₄ of low density (4.75 g/cm³)", "defect": "an oxygen vacancy", "method": "Plane-wave PAW DFT in VASP 6.6.1, with the potentials In_d, Ga_d_GW, Zn, O and H, at 450 eV, in a periodic amorphous cell of about 72 metal atoms, made self-consistent at the one k-point (¼, ¼, ¼). Each run begins with a rough one in PBEsol, which in a charged cell gives a BRMIX warning, as it starts from neutral atoms. Every run is a single point at a structure that r²SCAN relaxed in our DFT code, in a cell that a learned potential had quenched. A defect's structure is a minimum from a search about one site. It needn't be the lowest there, nor its charge the stable one. The cell has one defect for about 100 O, and a uniform background cancels any charge. Its O are matched to the perfect film's by the least movement, which also names any vacant site, and a distance from the defect is from the nearest of that site and its H. r²SCAN and LAK are meta-GGAs, and HSE06 is a screened hybrid. A shift is a core electron's binding energy, as XPS sees it, less its element's mean in the perfect cell. An initial-state shift has no hole, and is that of the depth of r²SCAN's 1s level, for the metals too. A shift with the hole comes from the cost in total energy of taking an electron from one atom's O 1s, In 3d, Ga 2p or Zn 2p shell and out of the cell, while the valence electrons relax, without spin, and the atoms and the other core electrons are held. That cost less the 1s level's depth is set against its mean over eight O, or two atoms of that metal, drawn at random from the perfect cell, and the difference is added to the initial-state shift. A defect's cell is aligned with the perfect one on the levels of the half of the atoms that lie furthest from the defect. The atoms described are any hydroxyl's O, the nearest metal to any H on metal and, where electrons are trapped, the nearby metal or pair of metals whose spheres gain most s electrons in r²SCAN. Beside an H, those must also match the metals that hold the electrons in our DFT code. If that leaves no O or no metal, the most changed one is added, which is that within 4 Å whose 1s level the defect moves most, up or down. In, Ga and Zn count as bonded to O within 2.65, 2.35 and 2.5 Å, and to H within 2.45, 2.2 and 2.25, and H to O within 1.3.", "film's_making": "The film is modelled by 8 cubic, periodic and stoichiometric cells of 168 atoms, with no surface and no hydrogen of their own. A learned potential cooled each from a melt, at 10 K/ps from 1,900 to 700 K, in a swollen box that it then released, which left it less dense, with wider voids. r²SCAN relaxed the cells to zero pressure, though a cube keeps a shear stress of about 1 GPa, and aged them: it put a vacancy (neutral, and +2) or a proton at each O, or a hydride beside each metal atom, relaxed, undid that and relaxed again, and kept any form that was over 0.04 eV lower with no O–O or metal–metal bond. A wider search can still find lower ones. A sputtered or ALD film isn't made so, and its structure may differ.", "known_errors": "An initial-state shift can have the wrong sign beside a defect: in our first 450 or so defects, r²SCAN's hole added 0.4 to 1.0 eV at a hydroxyl, and took 0.3 to 1.0 eV from a metal with trapped electrons, 0.2 ± 0.1 from a hydride's metal and 0.1 ± 0.2 from an O beside a vacancy. Beside a charged defect that was alone, with no free carriers, the shifts would be roughly 0.2 eV higher for each positive charge and lower for each negative one, which can be 100% of them, and that isn't added. The few drawn atoms leave the zero of the shifts with a hole unsure by about 0.04 eV, or 8% of a shift of 0.5 eV. In five defects' cells, a cutoff of 600 eV or four k-points moved r²SCAN's shifts by at most 0.01 eV, or 2% of their mean size. Between gases, such shifts were within about 5% of those of PySCF with all electrons, though each metal had only two or three gases. No larger cell was tried, and no second code has repeated a film.", "lab_check": "Against hydroxyls' measured O 1s shifts in eight crystalline hydroxides and oxyhydroxides, r²SCAN's were 14% (0.16 eV) off on average, mostly too small, which passes our bar of 25%. LAK's and HSE06's were 12% off. In amorphous InGaZnO₄, ZnGa₂O₄ and ZnAl₂O₄, seven separations of O 1s from a metal's line, less the same in that metal's own oxide, were 92% (0.23 eV) off in r²SCAN, which misses that bar, though the sources themselves scatter by 0.1 to 0.3 eV. The shifts of metal–metal bonds in GaSe and InSe had the right sign and were 33% too small, but are too few for a test. No shift at a vacancy or a hydride was checked.", "series": "XPS shifts: oxygen vacancies in amorphous InGaZnO₄ of low density (4.75 g/cm³)", "cell": {"name": "cell 2, site 135", "atoms_with_no_defect": "In24 Ga24 Zn24 O96", "side_Å": 13.91, "film's_density_g/cm³": 4.75}, "charge": "0", "metals_about_the_vacant_site_in_the_perfect_film": "GaZn2", "atoms_within_4_Å_of_the_defect_or_described_below,_by_their_numbers_in_this_cell,_xyz_in_Å": "the vacant site: 0.00 0.00 0.00; Ga 38: -0.41 0.29 -1.41; Zn 59: -1.38 0.00 0.93; Zn 55: 2.31 1.37 0.69; O 99: 1.17 0.67 -2.46; O 79: 1.07 2.66 0.00; O 80: -0.91 2.07 -2.09; In 9: -1.03 2.91 -0.15; O 138: -1.99 1.89 1.42; O 75: -1.88 -0.62 -2.38; O 120: -2.97 -1.20 0.47; O 90: -1.53 -0.36 2.85; O 88: 2.61 0.11 2.19; O 147: 3.42 0.36 -0.56; Ga 47: -2.90 -1.75 -1.36; Ga 37: 3.01 0.67 -2.33; Ga 25: 0.70 2.45 -2.97", "atoms": [{"line": "O 1s of atom 75", "is": "the most changed O within 4 Å", "neighbours_(and_how_many_O_each_metal_has)": "Ga at 1.84 Å (4 O), Zn at 1.88 Å (3 O), Ga at 1.98 Å (3 O)", "from_the_defect_Å": 3.1, "in_the_perfect_film": "Ga at 1.85 Å (4 O), Ga at 1.89 Å (4 O), Zn at 1.91 Å (3 O)", "moved_from_there_Å": 0.05, "initial-state_shift_in_r²SCAN_eV": 0.67, "of_which_the_change_from_the_perfect_film_eV": -0.58, "shift_with_the_hole_eV": {"r²SCAN": 0.66, "LAK": 0.64, "HSE06": 0.67}}, {"line": "Ga 2p of atom 38", "is": "a metal with a share of the trapped electrons", "neighbours": "O at 1.94, 1.97 and 1.98 Å; nearest metal Zn at 2.55 Å", "from_the_defect_Å": 1.5, "in_the_perfect_film": "O at 1.80, 1.86, 1.89 and 1.90 Å; nearest metal Ga at 2.79 Å", "moved_from_there_Å": 0.35, "s_electrons_gained_in_r²SCAN": 0.13, "initial-state_shift_in_r²SCAN_eV": 0.34, "of_which_the_change_from_the_perfect_film_eV": -0.06, "shift_with_the_hole_eV": {"r²SCAN": -0.12, "LAK": -0.09, "HSE06": -0.14}}, {"line": "Zn 2p of atom 59", "is": "a metal with a share of the trapped electrons", "neighbours": "O at 1.95, 2.04 and 2.04 Å; nearest metal Ga at 2.55 Å", "from_the_defect_Å": 1.67, "in_the_perfect_film": "O at 1.91, 1.92, 2.00 and 2.02 Å; nearest metal Zn at 2.77 Å", "moved_from_there_Å": 0.32, "s_electrons_gained_in_r²SCAN": 0.05, "initial-state_shift_in_r²SCAN_eV": 0.56, "of_which_the_change_from_the_perfect_film_eV": 0.71, "shift_with_the_hole_eV": {"r²SCAN": 0.07, "LAK": 0.04, "HSE06": 0.01}}], "other_atoms_within_4_Å": {"columns": "the atom (and its neighbours), its distance from the defect in Å, its initial-state shift in r²SCAN, and the change in that from the perfect film, in eV", "rows": ["Zn 55 (4 O) 2.78 -0.05 0.41", "O 99 (Ga3) 2.81 0.13 -0.20", "O 79 (InZn2) 2.87 -0.35 0.20", "O 80 (InGa2) 3.08 -0.06 -0.19", "In 9 (5 O) 3.09 0.04 -0.04", "O 138 (InZn3) 3.09 0.01 -0.03", "O 120 (InGaZn2) 3.24 0.53 -0.22", "O 90 (GaZn2) 3.26 -0.43 -0.03", "O 88 (InGaZn2) 3.41 0.26 0.05", "O 147 (InGaZn) 3.48 -0.43 0.05", "Ga 47 (4 O) 3.65 0.42 -0.25", "Ga 37 (4 O) 3.87 -0.54 0.00", "Ga 25 (4 O) 3.92 0.12 -0.10"]}, "initial-state_shifts_in_r²SCAN_of_the_cell's_95_O": {"mean_change_from_the_perfect_film_of_the_9_within_4_Å_eV": -0.11, "greatest_eV": {"here": 1.44, "at_the_same_sites_in_the_perfect_film": 1.26}, "number_over_+0.8_eV": {"here": 1, "at_the_same_sites_in_the_perfect_film": 3}}, "mean_seconds_for_one_hole_on_16_vCPUs,_with_the_last_two_starting_from_r²SCAN's_orbitals": {"the start in PBEsol": 380, "r²SCAN": 593, "LAK": 596, "HSE06": 3646}, "run_times": ["r²SCAN ground state, with core levels and field gradients, in VASP, 2 runs (167 to 168 atoms): 542 to 651 s each on 16 vCPUs (Intel Xeon).", "single points with a core hole in r²SCAN, then LAK, then HSE06, in VASP, 3 runs (167 atoms): 4,034 to 6,758 s each on 16 vCPUs (AMD EPYC, Intel Xeon).", "LAK ground state, with core levels and field gradients, in VASP (167 atoms): 981 s on 16 vCPUs (Intel Xeon).", "HSE06 ground state, with core levels and field gradients, in VASP (167 atoms): 3,313 s on 16 vCPUs (AMD EPYC)."]}